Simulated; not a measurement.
{"series": "Defects between the atoms in Si, at a charge of +1, as scatterers of heat", "what_changes": "the guest", "about": "These values are gathered from the members' own records, and the series may have further members that aren't given here. A pair of members is compared in the methods that have both. The methods disagree on it if two put it in opposite orders, each by more than any stated margin, and it's otherwise too close to tell if one is within that margin. Signs are counted likewise. A percentage is null where the mean size is within the margin. Agreement between methods doesn't show that they're right.", "quantities": [{"quantity": "the thermal resistivity that 1e20 defects per cm³ add at 300 K, in m K/kW", "methods_and_checks": ["Each value is from VASP's force constants in that method, our T-matrix for one defect, and phono3py's Boltzmann equation, with our own sum over the three lowest branches. HSE06 and PBEsol take part of their force constants from r²SCAN, so the three aren't independent. Scattering by free carriers is left out, and for dopants that give them the measured added resistivity is typically four times r²SCAN's. For other impurities r²SCAN's is typically off by a factor of 1.6, either way. Both missed our pass mark of 1.5. Defects nearly always lower the conductivity, so the tally of signs says little here."], "members": [{"member": "H", "note": "It's rough in r²SCAN, for a reason that its own record gives.", "r²SCAN": 2.06}, {"member": "Li", "r²SCAN": 1.29, "HSE06": 1.16, "PBEsol": 1.36}, {"member": "B", "r²SCAN": 2.93, "HSE06": 2.71, "PBEsol": 3.15}, {"member": "C", "r²SCAN": 7.5, "HSE06": 7.62, "PBEsol": 10.3}, {"member": "N", "note": "It's rough in r²SCAN and PBEsol, for a reason that its own record gives.", "r²SCAN": 9.17, "HSE06": 7.93, "PBEsol": 11.4}, {"member": "Na", "r²SCAN": 3.02, "HSE06": 2.81, "PBEsol": 3.14}, {"member": "Al", "r²SCAN": 3.6, "HSE06": 3.46, "PBEsol": 3.95}, {"member": "Cl", "note": "It's rough in every method, for a reason that its own record gives.", "r²SCAN": 4.91, "HSE06": 4.66, "PBEsol": 5.54}, {"member": "K", "r²SCAN": 5.8, "HSE06": 5.29, "PBEsol": 5.92}, {"member": "Ti", "r²SCAN": 4.46, "HSE06": 4.36, "PBEsol": 4.75}, {"member": "Cr", "r²SCAN": 5.95, "HSE06": 5.66, "PBEsol": 6.11}, {"member": "Fe", "note": "It's rough in r²SCAN and HSE06, for a reason that its own record gives.", "r²SCAN": 6.15, "HSE06": 6.73}, {"member": "Co", "r²SCAN": 5.41, "HSE06": 5.25, "PBEsol": 6.59}, {"member": "Cu", "note": "It's rough in r²SCAN, for a reason that its own record gives.", "r²SCAN": 6.61, "HSE06": 6.39, "PBEsol": 8.13}, {"member": "Zn", "r²SCAN": 7.47, "HSE06": 7.22, "PBEsol": 8.41}, {"member": "As", "r²SCAN": 12.9, "HSE06": 11.3, "PBEsol": 12.1}, {"member": "Ag", "r²SCAN": 10.4, "HSE06": 10.2, "PBEsol": 12.1}, {"member": "Au", "note": "It's rough in every method, for a reason that its own record gives.", "r²SCAN": 17.0, "HSE06": 16.5, "PBEsol": 17.6}], "agreement": {"all methods": {"on_each_member's_sign": {"agree": 17, "disagree": 0}, "on_each_pair's_order": {"agree": 131, "disagree": 4, "too_close_to_tell": 1}}, "HSE06 against r²SCAN": {"on_each_member's_sign": {"agree": 17, "disagree": 0}, "on_each_pair's_order": {"agree": 135, "disagree": 1}, "mean_difference": -0.313, "mean_absolute_difference_as_percent_of_the_mean_size": 5.9, "mean_absolute_difference_in_changes_between_members_as_percent_of_their_mean_size": 11.1}, "PBEsol against r²SCAN": {"on_each_member's_sign": {"agree": 16, "disagree": 0}, "on_each_pair's_order": {"agree": 116, "disagree": 3, "too_close_to_tell": 1}, "mean_difference": 0.758, "mean_absolute_difference_as_percent_of_the_mean_size": 12.7, "mean_absolute_difference_in_changes_between_members_as_percent_of_their_mean_size": 23.2}}}, {"quantity": "the fall in the conductivity, as a mean over directions, at 300 K with 1e20 defects per cm³, in per cent", "methods_and_checks": ["Each value is from VASP's force constants in that method, our T-matrix for one defect, and phono3py's Boltzmann equation, with our own sum over the three lowest branches. HSE06 and PBEsol take part of their force constants from r²SCAN, so the three aren't independent. Scattering by free carriers is left out, and for dopants that give them the measured added resistivity is typically four times r²SCAN's. For other impurities r²SCAN's is typically off by a factor of 1.6, either way. Both missed our pass mark of 1.5. Defects nearly always lower the conductivity, so the tally of signs says little here."], "members": [{"member": "H", "note": "It's rough in r²SCAN, for a reason that its own record gives.", "r²SCAN": 24.6}, {"member": "Li", "r²SCAN": 17.0, "HSE06": 16.2, "PBEsol": 14.7}, {"member": "B", "r²SCAN": 31.7, "HSE06": 31.2, "PBEsol": 28.6}, {"member": "C", "r²SCAN": 54.4, "HSE06": 56.1, "PBEsol": 56.8}, {"member": "N", "note": "It's rough in r²SCAN and PBEsol, for a reason that its own record gives.", "r²SCAN": 59.3, "HSE06": 57.0, "PBEsol": 59.1}, {"member": "Na", "r²SCAN": 32.4, "HSE06": 32.0, "PBEsol": 28.6}, {"member": "Al", "r²SCAN": 36.4, "HSE06": 36.7, "PBEsol": 33.4}, {"member": "Cl", "note": "It's rough in every method, for a reason that its own record gives.", "r²SCAN": 43.8, "HSE06": 43.9, "PBEsol": 41.4}, {"member": "K", "r²SCAN": 48.0, "HSE06": 47.0, "PBEsol": 43.0}, {"member": "Ti", "r²SCAN": 41.5, "HSE06": 42.2, "PBEsol": 37.7}, {"member": "Cr", "r²SCAN": 48.6, "HSE06": 48.7, "PBEsol": 43.8}, {"member": "Fe", "note": "It's rough in r²SCAN and HSE06, for a reason that its own record gives.", "r²SCAN": 49.4, "HSE06": 53.0}, {"member": "Co", "r²SCAN": 46.2, "HSE06": 46.8, "PBEsol": 45.6}, {"member": "Cu", "note": "It's rough in r²SCAN, for a reason that its own record gives.", "r²SCAN": 51.2, "HSE06": 51.7, "PBEsol": 50.9}, {"member": "Zn", "r²SCAN": 54.3, "HSE06": 54.7, "PBEsol": 51.7}, {"member": "As", "r²SCAN": 67.1, "HSE06": 65.5, "PBEsol": 60.6}, {"member": "Ag", "r²SCAN": 62.2, "HSE06": 63.1, "PBEsol": 60.6}, {"member": "Au", "note": "It's rough in every method, for a reason that its own record gives.", "r²SCAN": 73.0, "HSE06": 73.4, "PBEsol": 69.2}], "agreement": {"margin": 1.0, "all methods": {"on_each_member's_sign": {"agree": 17, "disagree": 0}, "on_each_pair's_order": {"agree": 126, "disagree": 3, "too_close_to_tell": 7}}, "HSE06 against r²SCAN": {"on_each_member's_sign": {"agree": 17, "disagree": 0}, "on_each_pair's_order": {"agree": 129, "disagree": 1, "too_close_to_tell": 6}, "mean_difference": 0.159, "mean_absolute_difference_as_percent_of_the_mean_size": 1.9, "mean_absolute_difference_in_changes_between_members_as_percent_of_their_mean_size": 9.0}, "PBEsol against r²SCAN": {"on_each_member's_sign": {"agree": 16, "disagree": 0}, "on_each_pair's_order": {"agree": 113, "disagree": 2, "too_close_to_tell": 5}, "mean_difference": -2.59, "mean_absolute_difference_as_percent_of_the_mean_size": 6.0, "mean_absolute_difference_in_changes_between_members_as_percent_of_their_mean_size": 15.0}}}]}